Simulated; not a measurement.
{"formula": "C21H17NO", "space_group": "P2_1", "property": "band gap", "method": {"name": "HSE06, without phonons or spin–orbit coupling, but for the values that name the coupling", "program": "dft", "known_error": ""}, "notes": ["HSE06's band edges were sought on its k-mesh, at points where the ground state's bands lie at or near their edges, and where its own levels pointed to a narrower gap. So a place that symmetry doesn't fix is usually taken from those bands, and is only rough.", "Coordinates of k are in the reciprocal axes of the conventional cell."], "values": {"band_gap_eV": 3.67, "gap_type": "indirect", "valence_top_at": "zone-boundary point k = (0.5, 0, 0.5)", "conduction_bottom_at": "near k = (0, 0.42, 0.17)", "least_direct_gap_eV": 3.85, "least_direct_gap_at": "near k = (0.33, 0.33, 0)", "band_gap_with_spin_orbit_eV": 3.67}, "structure": {"cell": {"a": 8.22, "b": 5.59, "c": 15.56, "beta": 88.84}, "sites": [["C", "2a", 0.0055, 0, 0.0764], ["C", "2a", 0.0259, 0.8847, 0.8559], ["C", "2a", 0.0798, 0.1305, 0.3492], ["C", "2a", 0.0942, 0.6729, 0.8856], ["C", "2a", 0.1315, 0.163, 0.4327], ["C", "2a", 0.1253, 0.9272, 0.303], ["C", "2a", 0.1408, 0.421, 0.1368], ["C", "2a", 0.1728, 0.0373, 0.0692], ["C", "2a", 0.2298, 0.2305, 0.6095], ["C", "2a", 0.2307, 0.9937, 0.4731], ["C", "2a", 0.2236, 0.7581, 0.3418], ["C", "2a", 0.2417, 0.2477, 0.0996], ["C", "2a", 0.2703, 0.2678, 0.6944], ["C", "2a", 0.2819, 0.0272, 0.5632], ["C", "2a", 0.2759, 0.7907, 0.4253], ["C", "2a", 0.3664, 0.099, 0.7342], ["C", "2a", 0.3786, 0.8575, 0.6054], ["C", "2a", 0.4225, 0.2904, 0.092], ["C", "2a", 0.4187, 0.8952, 0.6903], ["C", "2a", 0.4258, 0.092, 0.8232], ["C", "2a", 0.4836, 0.2454, 0.2499], ["H", "2a", 0.0032, 0.2649, 0.3201], ["H", "2a", 0.0474, 0.336, 0.9475], ["H", "2a", 0.1023, 1.0232, 0.8279], ["H", "2a", 0.0923, 0.3234, 0.466], ["H", "2a", 0.0848, 0.9032, 0.2378], ["H", "2a", 0.1532, 0.3621, 0.5795], ["H", "2a", 0.194, 0.5868, 0.1592], ["H", "2a", 0.2242, 0.6412, 0.8801], ["H", "2a", 0.2252, 0.4233, 0.729], ["H", "2a", 0.2505, 0.902, 0.0396], ["H", "2a", 0.2596, 0.598, 0.307], ["H", "2a", 0.3527, 0.6543, 0.4529], ["H", "2a", 0.3578, 0.2208, 0.2729], ["H", "2a", 0.4214, 0.6974, 0.5728], ["H", "2a", 0.4503, 0.4215, 0.0418], ["H", "2a", 0.4842, 0.1229, 0.0751], ["H", "2a", 0.4657, 0.5667, 0.761], ["O", "2a", 0.404, 0.2406, 0.8806], ["N", "2a", 0.4894, 0.3828, 0.1706]], "relaxed_in": "r²SCAN+rVV10", "starting_structure": "a measured one from the Crystallography Open Database"}, "ground_state": {"method": "r²SCAN+rVV10", "program": "dft", "energy_above_hull_meV_per_atom": 156, "band_gap_eV": 2.96, "magnetic_order": "none"}, "notes_on_the_results": {"notes": ["Spin–orbit coupling doesn't change the gap in r²SCAN on this structure, and so is taken not to change HSE06's.", "The remaining notes are on the crystal's structure and ground state.", "Its volume ends 7% smaller than in the measured structure from which it began. The calculation leaves out thermal and zero-point expansion."]}, "run_times": {"this_property": ["HSE06 single point with band energies (80 atoms, 18 k-points, bands at 7 k-points): 1.9 min on 32 vCPUs (Intel Xeon).", "r²SCAN single point, 2 runs (80 atoms): 19 s (12 k-points) and 39 s (60 k-points) on 16 vCPUs (Intel Xeon).", "r²SCAN single point with band energies, 3 runs (80 atoms, 12 k-points): from 20 s (bands at 11 k-points) to 58 s (bands at 46 k-points) on 16 vCPUs (Intel Xeon), summing to 2.0 min.", "r²SCAN+SOC single point with band energies (80 atoms, 12 k-points, with a search for the band edges over many further k-points): 5.2 min on 16 vCPUs (Intel Xeon).", "Together these used 3.2 vCPU-hours.", "Of these, the runs added for a study of the band edges with spin–orbit coupling (methods run: r²SCAN, r²SCAN+SOC) used 2.2 vCPU-hours.", "A calculation may also rest on runs that weren't added for it."]}}